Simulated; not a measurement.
{"formula": "Al7BN8", "space_group": "Cm", "property": "a dopant's or impurity's charge states, levels and formation energy", "of": {"defect": "Ti on Al's site", "site": ["Al", "4b", 0.3422, 0.2447, 0.1726]}, "series": ["Guests on Al's site in Al7BN8 (Cm)", "Ti on Al's site in different crystals"], "results": {"r²SCAN": {"method": {"name": "r²SCAN supercell at one k-point, searched from several starting structures in PBEsol, corrected for its size, and set against HSE06's band edges, with the energies of the states that are stable or nearly so from a larger supercell of 240 atoms", "program": "VASP 6.6.1 for the supercells and the alignment of the band edges, and our DFT code for the host's permittivities, gap in HSE06 and competing phases, with our own scripts for the search, the relaxations and the size correction", "known_error": "As it's run here, against 45 measured levels of 3d metals on a site (19 in Si or Ge), this method was 0.21 eV off on average, or 17% of the gap (101% at worst), and mostly too high, where guessing mid-gap is 24% off. Any that it didn't find in the gap (8) count as at its edge. That missed our pass mark, since it often mistook the change from one guest to another. As it's run here, 30 levels of 3d metals were 0.19 eV from measured ones on average, or 22% of their mean depth, and mostly too high. Any that it didn't find in the gap (1) count as at its edge. The tests of the method as it's run here weren't blind: the calculation, and our rules for which values count, were refined after results on those cases had been seen, though nothing was fitted to them. With earlier builds and no larger supercell, a blind test passed our mark on 28 levels of Ti to Cu, nearly all in tetrahedral semiconductors, whose depths were 0.18 eV from measured ones on average (21% of the mean depth), though both in gaps of over 3.5 eV were 0.8 eV too high. Formation energies were checked only for 8 interstitial 3d metals in Si, and were 0.43 eV (16%) from measured ones on average, and mostly too low.", "formation_energies": "They are VASP's, all lowered by 0.13 eV, which is our DFT code's difference from it on single points at a charge of +1, each with its own elements. That is because VASP's PAW files here are lighter."}, "values": {"host_band_gap_in_HSE06_eV": 5.08, "stable_charges": [1, 0, -1, -2], "transition_levels": [{"charges": "+1/0", "above_valence_band_eV": 3.4, "below_conduction_band_eV": 1.69}, {"charges": "0/-1", "above_valence_band_eV": 4.42, "below_conduction_band_eV": 0.67}, {"charges": "-1/-2", "above_valence_band_eV": 4.79, "below_conduction_band_eV": 0.3}], "formation_energy_with_fermi_level_at_valence_band_top_eV": {"+1": -1.65, "0": 1.75, "-1": 6.16, "-2": 10.95, "-3": 16.4, "-4": 21.65}, "formation_energy_with_fermi_level_in_mid_gap_eV": 0.89, "growth_for_these_energies": {"favours_the_defect": "most", "chemical_potentials_from_elements_at_0_K_eV": {"Ti": -1.89, "Al": -1.25}, "in_equilibrium_with": ["the phases into which the crystal would decompose, in its place", "solid AlN from the Materials Project", "solid TiN from the Materials Project"]}, "unpaired_electrons": {"+1": 0, "0": 1, "-1": null, "-2": 1}, "capture_of_a_carrier": {"charge_before": 0, "captures": "hole", "zero_phonon_line_eV": 3.4, "relaxation_energy_eV": 0.81, "mean_phonon_energy_meV": 88, "huang_rhys_factor": 9.2, "classical_barrier_to_nonradiative_capture_eV": 2.07, "emission_peak_if_radiative_eV": 2.59, "emission_width_at_300_K_eV": 0.65}}, "bader_charges": {"method": "Bader's partition of r²SCAN's density in our DFT code, on VASP's structures and spins, in units of e. They are usually much smaller than formal charges.", "doubt": "For this defect, or for many in silicon, our DFT code warned of the partition, or left some electrons in basins without a nucleus. So all these charges may be far off.", "by_the_cell's_charge": {"+1": {"guest": 2.04, "atom_that_it_replaces": 2.5, "nearest_neighbours": [{"element": "N", "count": 4, "mean_charge": -2.16, "in_the_perfect_crystal": -2.45}]}, "0": {"guest": 1.77, "atom_that_it_replaces": 2.5, "nearest_neighbours": [{"element": "N", "count": 4, "mean_charge": -2.28, "in_the_perfect_crystal": -2.45}]}, "−1": {"guest": 1.34, "atom_that_it_replaces": 2.5, "nearest_neighbours": [{"element": "N", "count": 4, "mean_charge": -2.31, "in_the_perfect_crystal": -2.45}]}, "−2": {"guest": 1.12, "atom_that_it_replaces": 2.5, "nearest_neighbours": [{"element": "N", "count": 4, "mean_charge": -2.36, "in_the_perfect_crystal": -2.45}]}}}, "second_code": {"method": "Our DFT code repeated the stable states in r²SCAN as single points on VASP's structures and spins, with its own PAW files and its own energies of the elements. It then searched each for a lower electronic state, with the spin free and the atoms held. The structures, the band edges, any change in a larger supercell and any hydrogen-like estimate are taken from the first calculation, so those aren't checked.", "levels_above_valence_band": {"(+1/0)": {"VASP_eV": 3.4, "dft_eV": 3.4, "difference_as_percent_of_the_gap": 0.1}, "(0/−1)": {"VASP_eV": 4.42, "dft_eV": 4.44, "difference_as_percent_of_the_gap": 0.4}, "(−1/−2)": {"VASP_eV": 4.79, "dft_eV": 4.77, "difference_as_percent_of_the_gap": -0.4}}, "formation_energy_from_the_elements_in_mid_gap": {"VASP_eV": 0.37, "dft_eV": 0.25, "difference_as_percent": -34.0}, "search_by_charge": {"+1": "It found no state more than 0.05 eV lower.", "0": "It found no state more than 0.05 eV lower.", "−1": "It found no state more than 0.05 eV lower.", "−2": "It found no state more than 0.05 eV lower."}}, "g0w0": {"method": "Our DFT code ran G₀W₀ from r²SCAN, without spin–orbit coupling, on the host's own cell, with a k-mesh of 3×3×3, and on the defect's closed shells, with the supercell's 96 sites and one k-point. A closed shell's quasiparticle gives the level with the atoms held, and our own code corrects that for the cell's size, taking its charge as a point. VASP's energy of the relaxation that follows is added where an electron leaves, and subtracted where one arrives. A level that takes several electrons at once is the mean of its steps. These levels weren't converged in the cell's size or checked against measurements, and a d or f level can depend strongly on the functional from which G₀W₀ starts.", "host's_gap_eV": 5.84, "levels": {"(+1/0)": {"r²SCAN's_level_as_percent_of_HSE06's_gap": 67, "G₀W₀'s_level_above_its_valence_band_eV": 3.63, "as_percent_of_its_gap": 62, "steps": [{"from_charge": 1, "to_charge": 0, "G₀W₀'s_level_with_the_atoms_held_eV": 4.38, "r²SCAN's_relaxation_energy_eV": 0.75}]}, "(0/−1)": {"r²SCAN's_level_as_percent_of_HSE06's_gap": 87, "G₀W₀'s_level_above_its_valence_band_eV": 4.67, "as_percent_of_its_gap": 80, "steps": [{"from_charge": -1, "to_charge": 0, "G₀W₀'s_level_with_the_atoms_held_eV": 3.56, "r²SCAN's_relaxation_energy_eV": 1.1, "change_in_a_larger_supercell_eV": 0.01}]}, "(−1/−2)": {"r²SCAN's_level_as_percent_of_HSE06's_gap": 94, "G₀W₀'s_level_above_its_valence_band_eV": 5.16, "as_percent_of_its_gap": 88, "steps": [{"from_charge": -1, "to_charge": -2, "G₀W₀'s_level_with_the_atoms_held_eV": 5.85, "r²SCAN's_relaxation_energy_eV": 0.72, "change_in_a_larger_supercell_eV": 0.04}]}}}}, "HSE06": {"method": {"name": "HSE06 supercell at one k-point, with the atoms relaxed from where r²SCAN left them after a search in PBEsol, and corrected for its size, with r²SCAN's changes of energy in a larger supercell of 240 atoms", "program": "Our DFT code, after the semilocal runs in VASP 6.6.1, with our own scripts for the search, the relaxations and the size correction", "known_error": "As it's run here, against 45 measured levels of 3d metals on a site (19 in Si or Ge), this method was 0.18 eV off on average, or 16% of the gap (101% at worst), where guessing mid-gap is 24% off. Any that it didn't find in the gap (7) count as at its edge. That missed our pass mark, since it often mistook the change from one guest to another. As it's run here, 30 levels of 3d metals were 0.18 eV from measured ones on average, or 21% of their mean depth. Any that it didn't find in the gap (5) count as at its edge. The tests of the method as it's run here weren't blind: the calculation, and our rules for which values count, were refined after results on those cases had been seen, though nothing was fitted to them."}, "values": {"host_band_gap_eV": 5.04, "stable_charges": [1, 0, -1, -2], "transition_levels": [{"charges": "+1/0", "above_valence_band_eV": 3.12, "below_conduction_band_eV": 1.93}, {"charges": "0/-1", "above_valence_band_eV": 4.37, "below_conduction_band_eV": 0.67}, {"charges": "-1/-2", "above_valence_band_eV": 4.65, "below_conduction_band_eV": 0.4}], "capture_of_a_carrier": {"charge_before": 0, "captures": "hole", "zero_phonon_line_eV": 3.12, "relaxation_energy_eV": 0.83, "mean_phonon_energy_meV": 90, "huang_rhys_factor": 9.2, "classical_barrier_to_nonradiative_capture_eV": 1.58, "emission_peak_if_radiative_eV": 2.29, "emission_width_at_300_K_eV": 0.67}}}, "DD-RSH-CAM": {"method": {"name": "DD-RSH-CAM supercell at one k-point, with the atoms relaxed from where r²SCAN left them after a search in PBEsol, and corrected for its size, with r²SCAN's changes of energy in a larger supercell of 240 atoms", "program": "Our DFT code, after the semilocal runs in VASP 6.6.1, with our own scripts for the search, the relaxations and the size correction", "known_error": "As it's run here, against 42 measured levels of 3d metals on a site (19 in Si or Ge), this method was 0.23 eV off on average, or 19% of the gap (89% at worst), where guessing mid-gap is 24% off. Any that it didn't find in the gap (7) count as at its edge. That missed our pass mark, since it often mistook the change from one guest to another. It gave no value for 3 more. As it's run here, 27 levels of 3d metals were 0.44 eV from measured ones on average, or 51% of their mean depth. We count that as a miss. Any that it didn't find in the gap (7) count as at its edge. It gave no value for 3 more, which may be the harder ones. The tests of the method as it's run here weren't blind: the calculation, and our rules for which values count, were refined after results on those cases had been seen, though nothing was fitted to them."}, "values": {"host_band_gap_eV": 5.89, "stable_charges": [1, 0, -1, -2, -4], "further_charges_may_be_stable": true, "transition_levels": [{"charges": "+1/0", "above_valence_band_eV": 3.51, "below_conduction_band_eV": 2.39}, {"charges": "0/-1", "above_valence_band_eV": 4.98, "below_conduction_band_eV": 0.91}, {"charges": "-1/-2", "above_valence_band_eV": 5.27, "below_conduction_band_eV": 0.63}, {"charges": "-2/-4", "above_valence_band_eV": 5.78, "below_conduction_band_eV": 0.11}], "capture_of_a_carrier": {"charge_before": 0, "captures": "hole", "zero_phonon_line_eV": 3.51, "relaxation_energy_eV": 0.94, "mean_phonon_energy_meV": 90, "huang_rhys_factor": 10.4, "classical_barrier_to_nonradiative_capture_eV": 1.76, "emission_peak_if_radiative_eV": 2.57, "emission_width_at_300_K_eV": 0.71}}}}, "agreement": "The functionals r²SCAN, HSE06 and DD-RSH-CAM agree that this defect can turn positive (a donor level) or negative (an acceptor level), but not on its charges: in r²SCAN and HSE06 it is stable at a charge of +1, 0, −1 and −2; in DD-RSH-CAM at +1, 0, −1, −2 and −4. A level counts here however deep it is, and needn't dope the crystal. Further charges may be stable in DD-RSH-CAM. Of the levels that can be compared, (+1/0) differs most: r²SCAN, HSE06 and DD-RSH-CAM put it 67%, 62% and 60% of the way up their gaps, and differ by 7% of the gap. These results aren't independent: the hybrids start from r²SCAN's structures and spins, or from each other's, and try no other charge, and r²SCAN takes HSE06's band edges. At a charge of −1 their spins differ, with a net moment of 0 μB in r²SCAN, 2 μB in HSE06 and 2 μB in DD-RSH-CAM.", "formation_energy_from_the_elements_in_mid_gap": {"about": "The guest comes from its element at 0 K, and any atom that it replaces returns to its own, so no compound limits their chemical potentials. The Fermi level is in the middle of HSE06's gap, and each method has its own lowest charge there. The elements have r²SCAN's structures and magnetic orders in each method, but for weak moments and moves worth under 0.05 eV, and any change that r²SCAN found in a larger supercell is added in each. Unless it's noted otherwise, the r²SCAN and rev-vdW-DF2 values are VASP's, shifted by our DFT code's difference from it on single points in r²SCAN. The HSE06 value comes from the same code and supercells as its levels, with no dispersion forces. The rev-vdW-DF2 value comes from single points in VASP on r²SCAN's structures and spins, at each charge within 0.5 eV of the lowest in r²SCAN. HSE06's and rev-vdW-DF2's formation energies haven't been checked against measurements. HSE06's value rests on elemental Ti, and a hybrid is poorly suited to a metal with partly filled d bands.", "r²SCAN": {"program": "VASP, shifted towards our DFT code", "charge": 1, "energy_eV": 0.25}, "HSE06": {"program": "our DFT code", "charge": 1, "energy_eV": 0.19, "by_charge_with_fermi_level_at_valence_band_top_eV": {"+1": -2.33, "0": 0.79, "−1": 5.16, "−2": 9.81}}, "rev-vdW-DF2": {"program": "VASP, shifted towards our DFT code", "charge": 1, "energy_eV": 0.38}, "agreement": {"on_the_sign": "they agree", "spread_eV": 0.19, "spread_as_percent_of_the_mean_size": 70}}, "explaining_quantities": {"about": "These are for the first supercell, and the charges that came out stable, except those whose energy is only an estimate. Each functional relaxes from the last one's structure, and stops once it's predicted to gain under 8 meV more (16 in r²SCAN, after its first step), so distances may be a few hundredths of an Å off its own minimum, or still the last one's. One k-point can split bonds that should be equal, by as much as 6% for a soft centre in a narrow gap, and so a splitting of that size doesn't show a real distortion. A guest's move off its site may be false too. Orbitals are Kohn–Sham ones at the supercell's one k-point, which misses the band edges, and count from that functional's own valence-band top with no correction for the cell's charge, so they aren't transition levels. The nearest atoms needn't all be bonded.", "host_band_edges_on_r²SCAN's_structure_with_the_mean_potentials_aligned": {"r²SCAN": {"valence_band_top_eV": 0.0, "conduction_band_bottom_eV": 4.35}, "HSE06": {"valence_band_top_eV": -0.65, "conduction_band_bottom_eV": 4.43}}, "host_static_permittivity_in_r²SCAN_principal_values": [8.9, 9.5, 9.6], "r²SCAN": {"moments_and_shares": "within VASP's atomic spheres", "nearest_atoms_of_the_replaced_atom_Å": {"N": [1.85, 1.88, 1.93, 1.93]}, "by_charge": {"+1": {"nearest_atoms_Å": {"N": [1.89, 1.93, 1.95, 1.96]}, "guest_off_its_site_Å": 0.07, "largest_move_of_a_host_atom_Å": 0.07, "the_cell's_moment_μB": 0, "highest_filled_orbital": {"eV": -0.21, "percent_on_the_guest": 0}, "lowest_empty_orbital": {"eV": 3.09, "percent_on_the_guest": 85}}, "0": {"nearest_atoms_Å": {"N": [1.97, 1.99, 2.02, 2.03]}, "guest_off_its_site_Å": 0.11, "largest_move_of_a_host_atom_Å": 0.17, "the_cell's_moment_μB": 1, "moment_on_the_guest_μB": 0.7, "highest_filled_orbital": {"eV": 2.72, "percent_on_the_guest": 80}, "lowest_empty_orbital": {"eV": 3.84, "percent_on_the_guest": 87}}, "-1": {"is_settled": false, "nearest_atoms_Å": {"N": [1.98, 2.02, 2.02, 2.05]}, "guest_off_its_site_Å": 0.19, "largest_move_of_a_host_atom_Å": 0.25, "the_cell's_moment_μB": 0, "highest_filled_orbital": {"eV": 2.84, "percent_on_the_guest": 51}, "lowest_empty_orbital": {"eV": 4.01, "percent_on_the_guest": 80}}, "-2": {"nearest_atoms_Å": {"N": [2.01, 2.05, 2.1, 2.12]}, "guest_off_its_site_Å": 0.29, "largest_move_of_a_host_atom_Å": 0.27, "the_cell's_moment_μB": 1, "moment_on_the_guest_μB": 0.72, "highest_filled_orbital": {"eV": 3.26, "percent_on_the_guest": 80}, "lowest_empty_orbital": {"eV": 4.36, "percent_on_the_guest": 85}}}}, "HSE06": {"moments_and_shares": "Hirshfeld's and Voronoi's, in our DFT code", "nearest_atoms_of_the_replaced_atom_Å": {"N": [1.85, 1.88, 1.93, 1.93]}, "by_charge": {"+1": {"nearest_atoms_Å": {"N": [1.87, 1.91, 1.94, 1.94]}, "guest_off_its_site_Å": 0.07, "largest_move_of_a_host_atom_Å": 0.07, "the_cell's_moment_μB": 0, "highest_filled_orbital": {"eV": -0.22, "percent_on_the_guest": 0}, "lowest_empty_orbital": {"eV": 4.23, "percent_on_the_guest": 61}}, "0": {"nearest_atoms_Å": {"N": [1.96, 2.0, 2.02, 2.02]}, "guest_off_its_site_Å": 0.09, "largest_move_of_a_host_atom_Å": 0.14, "the_cell's_moment_μB": 1, "moment_on_the_guest_μB": 0.77, "highest_filled_orbital": {"eV": 2.45, "percent_on_the_guest": 68}, "lowest_empty_orbital": {"eV": 5.13, "percent_on_the_guest": 37}}, "-1": {"nearest_atoms_Å": {"N": [2.01, 2.03, 2.06, 2.1]}, "guest_off_its_site_Å": 0.25, "largest_move_of_a_host_atom_Å": 0.22, "the_cell's_moment_μB": 2, "moment_on_the_guest_μB": 1.09, "highest_filled_orbital": {"eV": 3.25, "percent_on_the_guest": 37}, "lowest_empty_orbital": {"eV": 5.15, "percent_on_the_guest": 21}}, "-2": {"nearest_atoms_Å": {"N": [2.0, 2.05, 2.09, 2.11]}, "guest_off_its_site_Å": 0.3, "largest_move_of_a_host_atom_Å": 0.27, "the_cell's_moment_μB": 1, "moment_on_the_guest_μB": 0.78, "highest_filled_orbital": {"eV": 3.21, "percent_on_the_guest": 18}, "lowest_empty_orbital": {"eV": 5.6, "percent_on_the_guest": 47}}}}, "DD-RSH-CAM": {"moments_and_shares": "Hirshfeld's and Voronoi's, in our DFT code", "nearest_atoms_of_the_replaced_atom_Å": {"N": [1.85, 1.88, 1.93, 1.93]}, "by_charge": {"+1": {"nearest_atoms_Å": {"N": [1.87, 1.91, 1.93, 1.93]}, "guest_off_its_site_Å": 0.07, "largest_move_of_a_host_atom_Å": 0.07, "the_cell's_moment_μB": 0, "highest_filled_orbital": {"eV": -0.23, "percent_on_the_guest": 0}, "lowest_empty_orbital": {"eV": 5.42, "percent_on_the_guest": 54}}, "0": {"nearest_atoms_Å": {"N": [1.96, 2.01, 2.02, 2.03]}, "guest_off_its_site_Å": 0.08, "largest_move_of_a_host_atom_Å": 0.14, "the_cell's_moment_μB": 1, "moment_on_the_guest_μB": 0.82, "highest_filled_orbital": {"eV": 1.86, "percent_on_the_guest": 69}, "lowest_empty_orbital": {"eV": 6.17, "percent_on_the_guest": 27}}, "-1": {"nearest_atoms_Å": {"N": [2.01, 2.03, 2.06, 2.1]}, "guest_off_its_site_Å": 0.24, "largest_move_of_a_host_atom_Å": 0.22, "the_cell's_moment_μB": 2, "moment_on_the_guest_μB": 1.13, "highest_filled_orbital": {"eV": 3.4, "percent_on_the_guest": 30}, "lowest_empty_orbital": {"eV": 6.14, "percent_on_the_guest": 18}}, "-2": {"nearest_atoms_Å": {"N": [2.01, 2.05, 2.09, 2.12]}, "guest_off_its_site_Å": 0.29, "largest_move_of_a_host_atom_Å": 0.27, "the_cell's_moment_μB": 1, "moment_on_the_guest_μB": 0.85, "highest_filled_orbital": {"eV": 3.41, "percent_on_the_guest": 16}, "lowest_empty_orbital": {"eV": 6.66, "percent_on_the_guest": 9}}, "-4": {"nearest_atoms_Å": {"N": [2.02, 2.04, 2.08, 2.12]}, "guest_off_its_site_Å": 0.3, "largest_move_of_a_host_atom_Å": 0.27, "the_cell's_moment_μB": 1, "moment_on_the_guest_μB": 0.84, "highest_filled_orbital": {"eV": 3.27, "percent_on_the_guest": 0}, "lowest_empty_orbital": {"eV": 6.52, "percent_on_the_guest": 17}}}}}, "structure": {"host": {"relaxed_in": "r²SCAN", "relaxed_by": "our DFT code", "cell": {"a": 9.766, "b": 6.092, "c": 7.183, "beta": 132.7}, "sites": [["Al", "2a", 0, 0, 0], ["Al", "2a", 0.0951, 0, 0.6771], ["Al", "2a", 0.5158, 0, 0.004], ["Al", "4b", 0.2637, 0.2519, 0.5113], ["Al", "4b", 0.3422, 0.2447, 0.1726], ["B", "2a", 0.5887, 0, 0.6741], ["N", "2a", 0.3234, 0, 0.0039], ["N", "2a", 0.4203, 0, 0.671], ["N", "2a", 0.7938, 0, 0.9766], ["N", "2a", 0.9055, 0, 0.6749], ["N", "4b", 0.0727, 0.2707, 0.5221], ["N", "4b", 0.1504, 0.2458, 0.1743]], "starting_structure": "an ordered model of a disordered alloy, made by putting other elements into a structure from the Materials Project or the Crystallography Open Database and relaxing it with the learned potential PET-OMat"}, "defect_in_r²SCAN": {"supercell_vectors_Å": [[9.766, 0.0, 0.005], [4.883, -9.137, 0.003], [-0.018, 0.0, -10.558]], "the_16_nearest_atoms_from_the_guest_by_charge_Å": {"+1": [["N", 0.59, -1.55, -0.92], ["N", -1.93, -0.01, -0.01], ["N", 0.43, 1.58, -1.07], ["N", 0.5, -0.12, 1.89], ["N", 2.9, 0.04, 0.0], ["Al", 2.35, 1.56, -0.93], ["Al", 2.43, 0.01, 1.8], ["Al", -2.44, 1.56, -0.92], ["Al", -0.07, -3.04, 0.0], ["Al", 2.5, -1.52, -0.91], ["Al", -0.07, -1.52, -2.67], ["Al", -2.49, 0.02, 1.8], ["B", -0.11, -1.55, 2.67], ["Al", -0.06, 1.56, 2.68], ["B", -0.12, 1.55, -2.71], ["Al", -0.07, 3.13, 0.0]], "0": [["N", 0.61, -1.6, -0.97], ["N", -1.99, -0.03, -0.02], ["N", 0.47, -0.23, 1.95], ["N", 0.4, 1.58, -1.21], ["N", 2.88, 0.0, -0.03], ["Al", 2.29, 1.51, -0.97], ["Al", 2.38, -0.05, 1.77], ["Al", -0.07, 1.49, 2.63], ["Al", -2.46, 1.51, -0.95], ["Al", -0.08, -3.06, -0.04], ["Al", -0.08, 3.06, -0.05], ["Al", -2.51, -0.02, 1.77], ["Al", 2.47, -1.57, -0.95], ["B", -0.12, -1.58, 2.65], ["Al", -0.08, -1.55, -2.68], ["B", -0.13, 1.53, -2.73]], "-1, not settled": [["N", -1.97, -0.11, -0.07], ["N", 0.6, -1.64, -1.0], ["N", 0.43, -0.41, 1.93], ["N", 0.38, 1.49, -1.36], ["Al", -0.02, 1.42, 2.43], ["Al", 2.25, 1.43, -0.98], ["Al", 2.32, -0.08, 1.7], ["Al", -0.03, 2.88, -0.04], ["N", 2.89, -0.09, -0.08], ["Al", -2.44, 1.44, -1.01], ["Al", -2.5, -0.1, 1.72], ["B", -0.14, -1.71, 2.6], ["Al", 2.46, -1.64, -0.99], ["Al", -0.08, -3.13, -0.09], ["Al", -0.08, -1.62, -2.72], ["B", -0.14, 1.43, -2.82]], "-2": [["N", 0.35, -0.46, 1.92], ["N", 0.32, 1.47, -1.41], ["N", 0.48, -1.74, -1.07], ["N", -2.11, -0.17, -0.11], ["Al", -0.13, 1.4, 2.36], ["Al", 2.16, 1.41, -1.0], ["Al", 2.22, -0.1, 1.68], ["N", 2.79, -0.15, -0.12], ["Al", -0.14, 2.8, -0.04], ["Al", 2.33, -1.7, -1.02], ["Al", -2.54, 1.37, -1.01], ["Al", -2.58, -0.13, 1.67], ["B", -0.23, -1.73, 2.57], ["B", -0.22, 1.4, -2.83], ["Al", -0.19, -3.16, -0.13], ["Al", -0.19, -1.66, -2.75]]}}}, "notes": {"on all the methods": ["Charges from +1 to −5 were calculated, in a supercell of 96 atoms whose images lie 9.8 Å apart. There, at one mean-value k-point, away from Γ, VASP relaxed 139 defect structures with PBEsol, and then, with r²SCAN, the best at each charge that the defect held. A relaxation stops, often at its first step in the second functional, once it is predicted to gain under 4 meV more in the first or 8 meV in the second (16 after its first step), and that gain is counted. One that runs out of steps may have up to 50 meV left. The size correction (after Kumagai and Oba) uses a static permittivity of 8.9 to 9.6 by axis. Of the structures in PBEsol, 36 began from random distortions on the reported site, at charges of +1, 0, −1, −2 and −3. Where PBEsol left other forms near the best there, the lowest few were relaxed in r²SCAN too. That stage found no clearly lower state that is counted. Each of three sites of Al had its own search through the charges. The numbers here are for the site Al5, on which the defect costs least in r²SCAN, to within 0.05 eV, at a charge of 0. Of the five sites that Al has, only three were calculated. Its best at −5 was so far from stable in PBEsol that it was taken no further.", "The levels on the other sites are only for information, and are from r²SCAN's energies in the first supercell, counted from HSE06's valence-band top. On Al3 it costs 0.12 eV more in mid-gap, and has (+1/0) at 3.70 eV; (0/−2) at 4.87 eV. On Al4 it costs 0.11 eV more in mid-gap, and has (+1/0) at 3.59 eV; (0/−1) at 4.45 eV; (−1/−2) at 4.75 eV.", "Only the nearest neighbours are listed, so longer bonds may be left out.", "An element's sites are numbered in the order in which the structure lists them.", "Every value leaves out spin–orbit coupling, which in r²SCAN hardly changes the host's gap.", "The host was relaxed with its symmetry kept. On a coarser k-mesh that both codes took, VASP's gap with the supercell's PAW files differs from our DFT code's in HSE06 by −0.005 eV (−0.1%), and in DD-RSH-CAM by −0.019 eV (−0.3%).", "DD-RSH-CAM's share of exact exchange comes from the electronic permittivity in r²SCAN, and wasn't made self-consistent. Fitted to the screening in the random-phase approximation on r²SCAN's bands, its inverse range is 1.45 Å⁻¹.", "The search can still miss a lower structure. In 91 settled defects of a random sample, twelve further random starting structures at each charge that they held lowered the least energy at some Fermi level by over 0.1 eV in 11, in r²SCAN's first supercell. The median of those falls was 0.4 eV (17% of the gap), and the largest 1.9 eV. Counting unstable charges too, 27 of 424 states fell by over 0.1 eV. This record's values include no such further random structures.", "To scale any error here, 0.1 eV is 2% of this crystal's gap in HSE06. The tests and other runs of ours that the methods' notes cite mostly used earlier builds of the programs."], "on r²SCAN": ["Aligned by the mean electrostatic potential, HSE06's valence-band top lies 0.65 eV below r²SCAN's, and its conduction-band bottom 0.08 eV above r²SCAN's, whose gap is 4.35 eV with the supercell's settings. Unless it is said below, a deep level stays put while those edges move, so its depth changes by that edge's shift.", "With r²SCAN, VASP also relaxed the states that are stable or nearly so in a larger supercell, of 240 atoms whose images lie 14.4 Å apart, and corrected them likewise. That changed their energies by −0.02 eV at +1, −0.01 eV at 0, 0.00 eV at −1 and +0.04 eV at −2. The results include those changes, while the structures and the relaxation that follows a capture are the first cell's. Any other charge takes the change of the nearest one that was repeated. Counting from the valence-band top, the first cell alone gave (+1/0) at 3.40 eV; (0/−1) at 4.41 eV; (−1/−2) at 4.75 eV.", "At a charge of +1, it has 4 N at 1.89 to 1.96 Å, where Al had 4 N at 1.85 to 1.93 Å. At a charge of 0, with one unpaired electron and 89% of the atoms' spin on one Ti, it has 4 N at 1.97 to 2.03 Å, where Al had 4 N at 1.85 to 1.93 Å. At a charge of −1, it has 4 N at 1.98 to 2.05 Å, where Al had 4 N at 1.85 to 1.93 Å. At a charge of −2, with one unpaired electron and 84% of the atoms' spin on one Ti, it has 4 N at 2.01 to 2.12 Å, where Al had 4 N at 1.85 to 1.93 Å, and lies 0.3 Å off the site.", "These energies put the crystal 135 meV per atom above its competing phases of other formulas, so it is taken as level with them, which narrows the chemical potentials' range or fixes them.", "At a charge of 0 the defect can capture a hole from the valence-band top, which frees 3.40 eV. The atoms then move, by 1.0 amu^½ Å in mass-weighted distance, and give 0.81 eV to phonons, so the emission peaks at 2.59 eV. Of that relaxation, 0.25 eV is the correction for the cell's size, mostly for the ions' polarisation beyond it. The motion and its forces are only those within the cell. By the forces that set off that motion, the phonons' mean energy is 88 meV, and so the Huang–Rhys factor is 9.2. That makes the band 0.63 eV wide at half its height in the cold, and 0.65 eV at 300 K. The two states' parabolas cross 2.1 eV up, which is the classical barrier to capture without light. Any error in HSE06's gap passes into these energies. Stiff modes rule the phonons' mean energy, so the Huang–Rhys factor is a lower bound. This isn't the light of a transition within Ti's own d or f shells, which wasn't calculated. In our tests of an earlier version of this method in GaN, emission peaks were 0.15 to 0.9 eV too low, or 4 to 26% of its gap.", "Where Ti has a partly filled d or f shell, its levels are less sure, since r²SCAN misplaces such a shell. The spin isn't settled, since in the first supercell, with two unpaired electrons the charge of −1 lies only about 0.04 eV higher than with none. That near the conduction-band bottom, and at so high a charge, (−1/−2) may not lie in the gap at all, given the error of the correction for the cell's size.", "N₂ is taken as no richer than at 1000 K and 1 bar, and all else is at 0 K. With the Fermi level less than 1.65 eV above the valence-band top its energy is below zero, so it would form until it had pushed the Fermi level back. No growth is in equilibrium with so unstable a crystal. ", "The size correction reaches 2.4 eV in the first supercell, so the energy at a charge of −4 is less sure. By this method, the last electron at a charge of −2 is bound hardly more deeply, if at all, than one that traps itself in the perfect crystal, which gains perhaps 0.32 eV with its self-interaction avoided. So it may belong or pass to the host, and that charge may not be stable. HSE06 often makes so wide a gap too narrow, by a few tenths of an eV or, in the widest, by over 2 eV, so levels may lie further from one edge or both than is given, and one just inside the true gap may be missed. The edges' error also passes into the formation energies of charged states, and of those with a shallow or localised carrier.", "The chemical potentials rest on energies at 0 K in r²SCAN, by our DFT code, of the elements, the host and any competing phases, each relaxed within its symmetry and searched for lower magnetic states in small cells. Those phases were picked from lists of known and predicted crystals by earlier calculations and learned potentials' estimates, so one may have been missed. Unmeasured cells that seem to be only the host with a little of the guest weren't counted.", "The formation energy depends only on the difference between the two chemical potentials, and other pairs may give the same."], "on HSE06": ["Our DFT code then relaxed the perfect cell and eight of the defect's structures in HSE06, on the same lattice. The perfect cell's atoms moved by up to 0.01 Å, which gained 0.01 eV, and the defect's structures were given the same moves beforehand. The valence-band top and the gap of 5.04 eV are HSE06's by our DFT code for the crystal's own cell, whose atoms were relaxed likewise, but on a k-mesh and with its symmetry kept. That narrowed the gap by 0.04 eV.", "At each structure's end our DFT code searched for a lower electronic state, with the net spin free. The atoms were held in that search, so it can miss a state that is lower only once they have moved. For the states that count it found none more than 0.03 eV lower.", "With r²SCAN, VASP also relaxed the states that are stable or nearly so in a larger supercell, of 240 atoms whose images lie 14.4 Å apart, and corrected them likewise. That changed their energies by −0.02 eV at +1, −0.01 eV at 0, 0.00 eV at −1 and +0.04 eV at −2. HSE06 wasn't run in that cell, and its energies at those charges are given the same changes. Any other charge takes the change of the nearest one that was repeated.", "As the Fermi level rises through the gap, the defect's charge goes from +1 to 0, then −1, then −2. (+1/0) lies 3.12 eV above the valence-band top and 1.93 eV below the conduction-band bottom. (0/−1) lies 4.37 eV above the valence-band top and 0.67 eV below the conduction-band bottom. (−1/−2) lies 4.65 eV above the valence-band top and 0.40 eV below the conduction-band bottom.", "Counting from the valence-band top, the study from r²SCAN's energies, in HSE06's gap of 5.08 eV on r²SCAN's structure, has (+1/0) at 3.40 eV; (0/−1) at 4.42 eV; (−1/−2) at 4.79 eV.", "At a charge of +1, it has 4 N at 1.87 to 1.94 Å, where Al had 4 N at 1.85 to 1.93 Å. At a charge of 0, with one unpaired electron and 77% of the atoms' spin on one Ti, it has 4 N at 1.96 to 2.02 Å, where Al had 4 N at 1.85 to 1.93 Å. At a charge of −1, with two unpaired electrons and 55% of the atoms' spin on one Ti, it has 4 N at 2.01 to 2.10 Å, where Al had 4 N at 1.85 to 1.93 Å. At a charge of −2, with one unpaired electron and 69% of the atoms' spin on one Ti, it has 4 N at 2.00 to 2.11 Å, where Al had 4 N at 1.85 to 1.93 Å, and lies 0.3 Å off the site.", "The defect's own relaxation in HSE06 gained 0.03 eV at +1, 0.04 eV at 0, 0.03 eV at −1, 0.01 eV at −2, 0.03 eV at −3 and 0.02 eV at −4.", "At a charge of 0 the defect can capture a hole from the valence-band top, which frees 3.12 eV. The atoms then move, by 0.9 amu^½ Å in mass-weighted distance, and give 0.83 eV to phonons, so the emission peaks at 2.29 eV. Of that relaxation, 0.25 eV is the correction for the cell's size, mostly for the ions' polarisation beyond it. The motion and its forces are only those within the cell. By the forces that set off that motion, the phonons' mean energy is 90 meV, and so the Huang–Rhys factor is 9.2. That makes the band 0.65 eV wide at half its height in the cold, and 0.67 eV at 300 K. The two states' parabolas cross 1.6 eV up, which is the classical barrier to capture without light. Any error in HSE06's gap passes into these energies. Stiff modes rule the phonons' mean energy, so the Huang–Rhys factor is a lower bound. This isn't the light of a transition within Ti's own d or f shells, which wasn't calculated. This hybrid's light, as it's calculated here, wasn't checked against measurement.", "Where Ti has a partly filled d or f shell, its levels are less sure, since its starting structures and spins come from semilocal functionals, and a hybrid too can misplace such a shell.", "In the study in r²SCAN, the last electron at a charge of −2 is bound hardly more deeply, if at all, than one that traps itself in the perfect crystal, which gains perhaps 0.32 eV with its self-interaction avoided. So it may belong or pass to the host, and that charge may not be stable. HSE06 often makes so wide a gap too narrow, by a few tenths of an eV or, in the widest, by over 2 eV, so levels may lie further from one edge or both than is given, and one just inside the true gap may be missed."], "on DD-RSH-CAM": ["Our DFT code then relaxed the perfect cell and eight of the defect's structures in DD-RSH-CAM, on the same lattice. The perfect cell's atoms hardly moved. The valence-band top and the gap of 5.89 eV are DD-RSH-CAM's by our DFT code for the crystal's own cell, whose atoms were relaxed likewise, but on a k-mesh and with its symmetry kept. That hardly changed the gap. DD-RSH-CAM's share of exact exchange falls from 100% at short range to 23% at long range, which is the inverse of the crystal's electronic permittivity, and is half way between at 0.3 Å.", "At each structure's end our DFT code searched for a lower electronic state, with the net spin free. The atoms were held in that search, so it can miss a state that is lower only once they have moved. For the states that count it found none more than 0.03 eV lower.", "With r²SCAN, VASP also relaxed the states that are stable or nearly so in a larger supercell, of 240 atoms whose images lie 14.4 Å apart, and corrected them likewise. That changed their energies by −0.02 eV at +1, −0.01 eV at 0, 0.00 eV at −1 and +0.04 eV at −2. DD-RSH-CAM wasn't run in that cell, and its energies at those charges are given the same changes. Any other charge takes the change of the nearest one that was repeated.", "As the Fermi level rises through the gap, the defect's charge goes from +1 to 0, then −1, then −2, then −4. (+1/0) lies 3.51 eV above the valence-band top and 2.39 eV below the conduction-band bottom. (0/−1) lies 4.98 eV above the valence-band top and 0.91 eV below the conduction-band bottom. (−1/−2) lies 5.27 eV above the valence-band top and 0.63 eV below the conduction-band bottom. (−2/−4) lies 5.78 eV above the valence-band top and 0.11 eV below the conduction-band bottom. It takes more than one electron at once, but there the charge −3 lies 0.10 eV higher, so near that a negative U isn't shown.", "Counting from the valence-band top, the study from r²SCAN's energies, in HSE06's gap of 5.1 eV, has (+1/0) at 3.40 eV; (0/−1) at 4.42 eV; (−1/−2) at 4.79 eV. That puts (+1/0) 1.69 eV, (0/−1) 0.67 eV and (−1/−2) 0.30 eV below HSE06's conduction-band bottom.", "At a charge of +1, it has 4 N at 1.87 to 1.93 Å, where Al had 4 N at 1.85 to 1.93 Å. At a charge of 0, with one unpaired electron and 82% of the atoms' spin on one Ti, it has 4 N at 1.96 to 2.03 Å, where Al had 4 N at 1.85 to 1.93 Å. At a charge of −1, with two unpaired electrons and 57% of the atoms' spin on one Ti, it has 4 N at 2.01 to 2.10 Å, where Al had 4 N at 1.85 to 1.93 Å. At a charge of −2, with one unpaired electron and 71% of the atoms' spin on one Ti, it has 4 N at 2.01 to 2.12 Å, where Al had 4 N at 1.85 to 1.93 Å, and lies 0.3 Å off the site. At a charge of −4, with one unpaired electron and 73% of the atoms' spin on one Ti, it has 4 N at 2.02 to 2.12 Å, where Al had 4 N at 1.85 to 1.93 Å, and lies 0.3 Å off the site.", "The defect's own relaxation in DD-RSH-CAM gained 0.04 eV at +1, 0.07 eV at 0, 0.04 eV at −1, 0.02 eV at −2, 0.04 eV at −3 and 0.03 eV at −4.", "At a charge of 0 the defect can capture a hole from the valence-band top, which frees 3.51 eV. The atoms then move, by 1.0 amu^½ Å in mass-weighted distance, and give 0.94 eV to phonons, so the emission peaks at 2.57 eV. Of that relaxation, 0.25 eV is the correction for the cell's size, mostly for the ions' polarisation beyond it. The motion and its forces are only those within the cell. By the forces that set off that motion, the phonons' mean energy is 90 meV, and so the Huang–Rhys factor is 10. That makes the band 0.69 eV wide at half its height in the cold, and 0.71 eV at 300 K. The two states' parabolas cross 1.8 eV up, which is the classical barrier to capture without light. Any error in DD-RSH-CAM's gap passes into these energies. Stiff modes rule the phonons' mean energy, so the Huang–Rhys factor is a lower bound. This isn't the light of a transition within Ti's own d or f shells, which wasn't calculated. This hybrid's light, as it's calculated here, wasn't checked against measurement.", "Where Ti has a partly filled d or f shell, its levels are less sure, since its starting structures and spins come from semilocal functionals, and a hybrid too can misplace such a shell. That near the conduction-band bottom, and at so high a charge, (−2/−4) may not lie in the gap at all, given the error of the correction for the cell's size.", "In the study in r²SCAN, the last electron at a charge of −2 and −4 is bound hardly more deeply, if at all, than one that traps itself in the perfect crystal, which gains perhaps 0.32 eV with its self-interaction avoided. So it may belong or pass to the host, and those charges may not be stable."]}, "run_times": ["HSE06 single point, with a search for lower states, in our DFT code, 2 runs (96 atoms): 117 to 156 s each on 8 vCPUs (AMD EPYC).", "HSE06 relaxation, with a search for lower states, in our DFT code, 9 runs (96 atoms): 151 to 7,211 s each on 8 vCPUs (AMD EPYC, Intel Xeon).", "HSE06 band edges of the host in our DFT code (16 atoms): 18 s on 16 vCPUs (AMD EPYC).", "HSE06 relaxation of the host's own cell in our DFT code (16 atoms): 50 s on 8 vCPUs (AMD EPYC).", "HSE06 band edges of the host in our DFT code (16 atoms): 128 s on 8 vCPUs (Intel Xeon).", "DD-RSH-CAM single point, with a search for lower states, in our DFT code, 2 runs (96 atoms): 243 to 262 s each on 8 vCPUs (AMD EPYC, Intel Xeon).", "DD-RSH-CAM relaxation, with a search for lower states, in our DFT code, 9 runs (96 atoms): 151 to 4,061 s each on 8 vCPUs (AMD EPYC, Intel Xeon).", "DD-RSH-CAM band edges of the host in our DFT code (16 atoms): 27 s on 16 vCPUs (AMD EPYC).", "DD-RSH-CAM relaxation of the host's own cell in our DFT code (16 atoms): 93 s on 8 vCPUs (AMD EPYC).", "DD-RSH-CAM band edges of the host in our DFT code (16 atoms): 83 s on 8 vCPUs (AMD EPYC).", "HSE06 single point of a reference in our DFT code, 2 runs (1 to 2 atoms): 12 to 49 s each on 8 vCPUs (AMD EPYC, Intel Xeon).", "r²SCAN single point, with a search for lower states, in our DFT code, 5 runs (96 atoms): 30 to 215 s each on 8 vCPUs (AMD EPYC, Intel Xeon).", "r²SCAN single point of a reference in our DFT code, 2 runs (1 to 2 atoms): 3 to 10 s each on 8 vCPUs (AMD EPYC).", "G₀W₀ of the host in our DFT code (16 atoms): 20 s on 16 vCPUs (AMD EPYC).", "G₀W₀ of a doped supercell in our DFT code, 2 runs (96 atoms): 66 to 101 s each on 16 vCPUs (AMD EPYC)."]}